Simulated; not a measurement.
{"formula": "Sc2Rh4GaAl", "space_group": "P4/mmm", "property": "optical response and colour of a metal", "method": {"name": "r²SCAN", "program": "dft", "known_error": "In our tests on 21 metals, its reflectance near 633 nm missed the measured one by 4 percentage points in the median, but by 19 to 28 in copper, TiN and AuAl₂, and in an earlier test by 38 in VN."}, "notes": ["The spectrum is that of independent particles, without local fields or spin–orbit coupling. The free electrons' damping isn't calculated, but taken as 0.1 eV. The transitions between bands are smeared by 0.1 eV, and their lifetimes, which would smooth peaks and dips, are left out.", "A reflectance is a flat surface's at normal incidence, and the colour is that of its mirror reflection in daylight. They and ε are means over polarisations. The film is free-standing and has that mean ε, and the sunlight is AM1.5G. The sphere is far smaller than the wavelength, and a value for a range is a mean over photon energy. The dip is the lowest clear local minimum from 390 to 750 nm, and its place is only rough.", "The lowest plasmon is taken as the first energy at which ε₁ rises through zero with an ε₂ under 2, or under 5 if that zero is sharp. The strongest peak of energy loss can lie far higher. Over 8 eV ε₁ often grazes zero, so the plasmon can be many eV wide, and another zero could have counted. Its energy hasn't been tested against measurement."], "structure": {"cell": {"a": 4.372, "c": 6.185}, "sites": [["Sc", "1a", 0, 0, 0], ["Sc", "1d", 0.5, 0.5, 0.5], ["Rh", "4i", 0, 0.5, 0.2482], ["Ga", "1b", 0, 0, 0.5], ["Al", "1c", 0.5, 0.5, 0]], "relaxed_in": "r²SCAN", "starting_structure": "a calculated one from the Open Quantum Materials Database"}, "values": {"unscreened_plasma_energy_of_free_electrons_eV": 2.91, "polarisation_of_plasmon_and_onset": "none, as they are those of the mean ε", "lowest_plasmon_eV": 15.29, "interband_onset_eV": null, "reflectance_percent": {"450 nm": 41, "550 nm": 48, "633 nm": 57, "650 nm": 57}, "permittivity_at_633_nm": {"ε1": -4.0, "ε2": 19}, "dip_in_reflectance": {"wavelength_nm": 500, "reflectance_percent": 31}, "interband_ε2": {"0.5 eV": 51, "0.75 eV": 52, "1 eV": 42, "1.25 eV": 32, "1.5 eV": 26, "2 eV": 18, "3 eV": 13, "5 eV": 15}, "plasmonic_quality_−ε1/ε2_at_633_nm": 0.21, "colour_CIELAB": {"L*": 74, "a*": 11, "b*": 9, "C*": 14}, "sunlight_absorbed_by_an_opaque_piece_percent": 46, "daylight_through_a_10_nm_film_percent": 37, "width_of_hyperbolic_range_eV": 0.0, "absorption_of_a_small_sphere_in_water_um2_per_um3": {"400 to 700 nm": 16, "700 to 1350 nm": 4.9}, "mean_interband_ε2_from_800_to_2500_nm": 41}, "ground_state": {"method": "r²SCAN", "program": "dft", "energy_above_hull_meV_per_atom": 0, "magnetic_order": "none"}, "notes_on_the_results": {"notes": ["The mean ε₁ first rises through zero at 0.34 eV, but with an ε₂ of 64 that is too damped to count as a plasmon. The lowest zero that is sharp, or has little loss, is the plasmon at 15.29 eV.", "Up to 8 eV, the mean ε₂ of the transitions between bands has local peaks of 53 at 0.6 eV, 14 at 2.9 eV, 17 at 4.2 eV and 16 at 5.0 eV. It is already over 1 at 0.3 eV, the lowest energy that is looked at, so no onset is given. A clear window, in which it stays under 1 just above the plasmon, is looked for only where the plasmon lies under 5 eV.", "Between 0.5 and 5 eV, a small sphere of it in water absorbs with its most prominent peak at 2.33 eV, where its cross-section for each volume is 26 μm² per μm³ and ε is −0.56 + 8.7i. By 5 eV that cross-section has risen further, to 34. The sphere's plasmon needs ε₁ near −3.5 and a small ε₂.", "From 1.41 eV to 1.59 eV, ε₁ is negative for one polarisation and positive for another, and that is the widest of several such stretches. But to count as hyperbolic it has to be larger in size than ε₂ in both, and no such range is 0.05 eV wide. Within that stretch it comes nearest at 1.46 eV, where ε is 0.36 + 27i across c and −0.38 + 27i along c."]}, "run_times": {"this_property": ["r²SCAN single point with independent-particle optics (8 atoms, 490 k-points, 67 empty bands): 24 min on 4 vCPUs (AMD EPYC)."]}}